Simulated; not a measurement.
{"formula": "CrSe2", "space_group": "P6_3/mmc", "property": "lattice thermal conductivity", "of": {"temperature_K": 600}, "method": {"name": "the phonons' Boltzmann equation with three-phonon, four-phonon and isotope scattering but none by spins, and wave-like tunnelling between branches, on forces from r²SCAN+rVV10", "program": "The DFT code, phono3py 4.13 and FourPhonon 1.3, with our own scripts for the force constants", "known_error": "In our test of r²SCAN+rVV10 near 300 K on 14 crystals of layers or chains, and none of molecules, it was typically a factor of 1.4 from the measured value, and mostly too high. None of those was a metal or a magnet, or held hydrogen."}, "notes": ["The conductivity is a mean over directions, for the perfect lattice as it is at 0 K, whether or not that survives to this temperature.", "Across weak bonds the value is the least sure: in three layered crystals, other random supercells moved it by 11 to 24%, and the ratio of the best direction to the worst by up to 37%.", "The strongest bonds set the cubic forces' share, which says little of a loosely held atom.", "The carriers' medians are weighted by the heat that each mode carries, and that of the free path needn't be the product of the other two. These medians follow whichever modes still carry the heat, so more scattering can raise them.", "The carriers' speed along a direction is only its part that way, and the figures that name no direction are of the mean.", "Branches are counted from the lowest at each wavevector.", "The phonons' mesh has 2,205 wavevectors, and a listed mode's share of the heat is that of all its equivalent wavevectors together. The modes nearest Γ also stand for the longer waves that the mesh misses, so their shares, and those of the lowest frequencies, depend on the mesh.", "The grains' walls are taken to scatter every phonon. The values by axis within one grain include tunnelling.", "The heat capacity and the diffusivity too are the vibrations' alone.", "Wavevectors q are in the reciprocal axes of the conventional cell.", "The remaining notes are on the crystal's structure and ground state.", "Without a U, the gap in r²SCAN+rVV10 of a compound with moments on an open d shell can be several times too narrow.", "r²SCAN+rVV10 can choose the wrong magnetic order, or give one to a crystal that really has none."], "caution": "Some of these results are doubtful; see the notes after them.", "values": {"conductivity_W_per_m_K": 13, "conductivity_by_axis_W_per_m_K": {"a": 20, "b": 20, "c": 1.5}, "isotopically_pure_conductivity_W_per_m_K": 14, "conductivity_in_100_nm_grains_W_per_m_K": 8.1, "conductivity_by_axis_within_one_100_nm_grain_W_per_m_K": {"a": 12, "b": 12, "c": 0.79}, "frequency_below_which_heat_is_carried_in_100_nm_grains_cm-1": {"50%": 77, "90%": 123}, "percent_of_heat_by_the_lowest_three_branches_in_100_nm_grains": 51, "lattice_thermal_diffusivity_mm2_per_s": 6.7, "isochoric_heat_capacity_MJ_per_m3_K": 2.01, "heat_carriers": {"median_free_path_nm": 44, "median_speed_km_per_s": 2.6, "median_lifetime_ps": 15, "percent_of_heat_capacity_that_carries_half_the_heat": 3.5}, "heat_carriers_along_the_best_direction": {"median_speed_km_per_s": 2.3, "median_lifetime_ps": 15, "percent_of_heat_capacity_that_carries_half_the_heat": 2.2}, "heat_carriers_along_the_worst_direction": {"median_speed_km_per_s": 1.4, "median_lifetime_ps": 45, "percent_of_heat_capacity_that_carries_half_the_heat": 0.18}, "frequency_below_which_heat_is_carried_cm-1": {"50%": 65, "90%": 114}, "percent_of_heat_by_frequency_cm-1": {"0 to 20": 7, "20 to 40": 23, "40 to 60": 18, "60 to 80": 18, "80 to 100": 17, "100 to 120": 11, "120 to 140": 5, "over 140": 3}, "percent_of_heat_by_branch": {"1": 17, "2": 20, "3": 16, "4": 16, "5": 16, "6": 12, "7 to 18": 3}, "modes_that_carry_the_most_heat": [{"branch": 4, "at": "q = (1/21, 0, 1/5)", "equivalent_wavevectors": 12, "frequency_cm-1": 27, "speed_km_per_s": 4.4, "lifetime_ps": 120, "percent_of_heat": 5.1}, {"branch": 3, "at": "q = (1/21, 0, 0)", "equivalent_wavevectors": 6, "frequency_cm-1": 26, "speed_km_per_s": 4.7, "lifetime_ps": 180, "percent_of_heat": 4.8}, {"branch": 2, "at": "q = (1/21, 0, 0)", "equivalent_wavevectors": 6, "frequency_cm-1": 15, "speed_km_per_s": 2.8, "lifetime_ps": 190, "percent_of_heat": 1.8}, {"branch": 2, "at": "q = (1/21, 0, 1/5)", "equivalent_wavevectors": 12, "frequency_cm-1": 16, "speed_km_per_s": 2.6, "lifetime_ps": 90, "percent_of_heat": 1.5}, {"branch": 5, "at": "q = (1/21, 0, 2/5)", "equivalent_wavevectors": 12, "frequency_cm-1": 31, "speed_km_per_s": 3.1, "lifetime_ps": 49, "percent_of_heat": 1.0}, {"branch": 5, "at": "q = (1/21, 1/21, 1/5)", "equivalent_wavevectors": 12, "frequency_cm-1": 46, "speed_km_per_s": 4.4, "lifetime_ps": 27, "percent_of_heat": 0.9}, {"branch": 4, "at": "q = (1/21, 0, 2/5)", "equivalent_wavevectors": 12, "frequency_cm-1": 30, "speed_km_per_s": 3.1, "lifetime_ps": 54, "percent_of_heat": 0.9}, {"branch": 5, "at": "q = (1/21, 0, 1/5)", "equivalent_wavevectors": 12, "frequency_cm-1": 33, "speed_km_per_s": 3.4, "lifetime_ps": 42, "percent_of_heat": 0.9}], "heat_capacity_weighted_anharmonic_linewidth_percent_of_frequency": 1.7, "cubic_forces_at_classical_thermal_displacements_percent_of_harmonic": 23, "four_phonon_percent_of_heat_carrying_phonons_scattering": 7, "tunnelling_percent_of_conductivity": 0}, "structure": {"cell": {"a": 3.3, "c": 12.868}, "sites": [["Cr", "2c", "1/3", "2/3", 0.25], ["Se", "4f", "1/3", "2/3", 0.628]], "relaxed_in": "r²SCAN+rVV10", "starting_structure": "a guess, made by putting other elements into another crystal's structure, and relaxing or resizing it with learned potentials"}, "ground_state": {"method": "r²SCAN+rVV10", "program": "dft", "energy_above_hull_meV_per_atom": 150, "magnetic_order": "antiferromagnetic", "kind_of_order_is_decided_in_this_method": false}, "notes_on_the_results": {"notes": ["The force constants were fitted to the forces in 24 randomly displaced supercells, without the long-range forces of Born charges, which couldn't be calculated.", "The forces are those of the antiferromagnetic state that was calculated, at 0 K. Its spins then have less symmetry than the crystal, so the fit averages the force constants over their domains, and misses the harmonic forces by 6.7%. Heat that the spins carry is left out, and so is their scattering of phonons. That scattering would lower the lattice's part, above all where the spins are disordered. In our test at 300 K, MnF₂, MnO and MnTe, and NiO and Fe₂O₃ with a U, came out at 0.7 to 1.4 times their measured conductivities, but Cr₂O₃ at 3.4 times.", "The conductivity would be 10% higher without four-phonon scattering, and 11% lower in the relaxation-time approximation.", "Our own correction for the longest sound waves, which phono3py's mesh samples poorly, gives 6% of the conductivity.", "By the fitted force constants, the lowest optical mode at Γ is 22 cm⁻¹, moving the atoms mostly perpendicular to c, with 75% of its kinetic energy on Se and 25% on Cr; and the lowest mode of the waves that double the cell, at A, is 15 cm⁻¹, moving the atoms mostly perpendicular to c, with 75% of its kinetic energy on Se and 25% on Cr. Under 40 cm⁻¹ the fit can be off by tens of cm⁻¹, and can hide a weak instability. A mode can be low because its atoms are heavy, so these shares needn't show which atom is held most loosely.", "A separate calculation of its harmonic spectrum, by frozen waves, found no imaginary mode at its own wavevectors.", "The remaining notes are on the crystal's structure and ground state.", "Another structure of this formula, one from the Materials Project in space group P-3m1, lies 107 meV per atom below the crystal.", "The magnetic order is undecided, since the states that were compared may fill their orbitals differently.", "In its magnetic order, a distortion strains the crystal by up to 0.8% and shifts atoms by up to 0.05 Å, which is averaged out in the structure that is given."]}, "run_times": {"this_property": ["Drawing of randomly displaced supercells: 1 s on 4 vCPUs (Intel Xeon).", "r²SCAN+rVV10 single point, 28 runs (spin-polarised): from 85 s (72 atoms, 12 k-points) to 8.2 min (120 atoms, 36 k-points) on 16 vCPUs (AMD EPYC), summing to 91 min.", "PBEsol+U single point, 8 runs (24 atoms, spin-polarised): from 11 s (12 k-points, light settings) to 32 s (24 k-points) on 4 vCPUs (AMD EPYC), summing to 2.8 min.", "PBEsol+U single point (24 atoms, 96 k-points, spin-polarised): 20 s on 16 vCPUs (AMD EPYC).", "PBEsol+U search for the lowest filling of the orbitals, 2 runs (24 atoms, 8 k-points, spin-polarised, light settings): 22 s each on 4 vCPUs (AMD EPYC).", "PBEsol+U relaxation, 2 runs (24 atoms, 80 k-points, spin-polarised): 23 s (2 steps) and 59 s (9 steps) on 16 vCPUs (AMD EPYC).", "PBEsol+U single point with band energies, 4 runs (24 atoms, 80 k-points, spin-polarised): from 28 s (bands at 15 k-points) to 52 s (bands at 63 k-points) on 16 vCPUs (AMD EPYC), summing to 2.5 min.", "phono3py and FourPhonon, phonon Boltzmann transport with three-phonon scattering and randomly sampled four-phonon processes, after a fit of force constants to given forces (6 atoms, 2,205 three-phonon q-points): 4.1 min on 16 vCPUs (AMD EPYC).", "Together these used 27 vCPU-hours."]}}